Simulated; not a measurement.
{"formula": "LaScO3", "space_group": "R-3c", "property": "point defect", "of": {"defect": "O vacancy"}, "method": {"name": "r²SCAN supercell at one k-point, searched from several starting structures in PBEsol, corrected for its size, and set against HSE06's band edges", "program": "VASP 6.6.1, with our DFT code for the band edges and the permittivity, and pydefect 0.10.1 for the correction", "known_error": "Seven anion vacancies' levels were 0.6 eV from measured ones on average; formation energies were 0.5 eV off for Schottky and Frenkel pairs, nearly all in halides, and a like calculation of neutral oxygen vacancies was 0.8 eV off."}, "notes": ["Charges from +2 to −2 were calculated, in a supercell of 60 atoms whose images lie 9.8 Å apart. There, at one mean-value k-point, away from Γ, VASP relaxed 13 defect structures with PBEsol, and then, with r²SCAN, the best at each charge that the defect held. A relaxation stops, often at its first step in the second functional, once it is predicted to gain under 4 meV more in the first or 8 meV in the second, and that gain is counted. One that runs out of steps may have up to 50 meV left. The size correction (after Kumagai and Oba) uses a static permittivity taken as 33 to over 200 by axis. In our DFT code's perturbation theory with r²SCAN a polar vibration is imaginary, at 39i cm⁻¹, so the crystal has no static permittivity of its own, and that vibration is taken as real and very soft.", "Each charge's spin was chosen at a k-point that splits degenerate levels, and in PBEsol unless another came close there, so a higher one may be the true one.", "The remaining notes are on the crystal's structure and ground state.", "The gap in r²SCAN is typically 20 to 30% too narrow, by our tests."], "caution": "Some of these results are doubtful; see the notes after them.", "values": {"stable_charges": null, "transition_levels": null, "formation_energy_with_fermi_level_at_valence_band_top_eV": null, "formation_energy_with_fermi_level_in_mid_gap_eV": null}, "structure": {"cell": {"a": 5.765, "c": 13.853}, "sites": [["La", "6a", 0, 0, 0.25], ["Sc", "6b", 0, 0, 0], ["O", "18e", 0.41, 0, 0.25]], "relaxed_in": "r²SCAN", "starting_structure": "a calculated one from the Open Quantum Materials Database"}, "ground_state": {"method": "r²SCAN", "program": "our DFT code", "energy_above_hull_meV_per_atom": 22, "magnetic_order": "none"}, "notes_on_the_results": {"notes": ["By its imaginary polar vibration the perfect crystal would distort at 0 K, and these numbers are for the undistorted form.", "The band edges are HSE06's, by our DFT code, 5.8 eV apart. Aligned by the mean electrostatic potential, HSE06's valence-band top lies 0.69 eV below r²SCAN's, and its conduction-band bottom 0.47 eV above r²SCAN's, whose gap is 4.64 eV with the supercell's settings. Unless it is said below, a deep level stays put while those edges move, so its depth changes by that edge's shift.", "The defect's levels aren't settled, since at a charge of +1 the whole cell rearranged. Started from the same rearrangement, the perfect supercell falls by 0.57 eV in PBEsol, so at the search's rough settings the crystal itself isn't stable.", "The study goes on without counting those runs of the defect, so none of the numbers below is settled. Started from the distortion around one of the defect's states, the perfect supercell falls by 0.56 eV in PBEsol, and each state's energy may hold a gain of that kind. As the Fermi level rises through the gap, the defect's charge goes from +2 to +1, then 0, then −1, then −2. (+2/+1) lies 3.35 eV above the valence-band top and 2.46 eV below the conduction-band bottom. (+1/0) lies 3.95 eV above the valence-band top and 1.86 eV below the conduction-band bottom. (0/−1) lies 4.99 eV above the valence-band top and 0.82 eV below the conduction-band bottom. (−1/−2) lies 5.22 eV above the valence-band top and 0.59 eV below the conduction-band bottom.", "At a charge of +2, its 2 nearest Sc (at first 2.09 Å away) move about 0.2 Å outwards, and its nearest La (at first 2.36 Å away) moves about 0.3 Å outwards. At a charge of +1, with one unpaired electron and 66% of the atoms' spin on two Sc and two La, its 2 nearest Sc (at first 2.09 Å away) move about 0.05 Å outwards, and its nearest La (at first 2.36 Å away) moves about 0.05 Å outwards. At a charge of 0, its 2 nearest Sc (at first 2.09 Å away) move by under 0.05 Å on average, and its nearest La (at first 2.36 Å away) moves by under 0.05 Å on average. At a charge of −1, with one unpaired electron and 66% of the atoms' spin on two Sc and two La, its 2 nearest Sc (at first 2.09 Å away) move about 0.05 Å inwards, and its nearest La (at first 2.36 Å away) moves about 0.05 Å inwards. At a charge of −2, with two unpaired electrons and 73% of the atoms' spin on two Sc and three La, its 2 nearest Sc (at first 2.09 Å away) move about 0.15 Å inwards, and its nearest La (at first 2.36 Å away) moves about 0.05 Å inwards.", "Formation energy, not settled: −1.24 eV with the Fermi level in mid-gap (−7.05 eV at the valence-band top and −1.16 eV at the conduction-band bottom), under the conditions of growth that favour the defect most, with a chemical potential, counted from the element at 0 K, of −6.27 eV for O, in equilibrium with elemental La and solid Sc₂O₃ from the Materials Project. Under the conditions that favour it least, it costs 5.17 eV more. Where the energy is below zero, the defect would form until it had moved the Fermi level.", "At a charge of +1 the defect can capture a hole from the valence-band top, which frees 3.35 eV. Its luminescence isn't settled, since its levels aren't, so these numbers are only for information. The atoms then move, by 14.1 amu^½ Å in mass-weighted distance, and give 1.09 eV to phonons, so the emission peaks at 2.26 eV. Of that relaxation, 0.31 eV is the correction for the cell's size, mostly for the ions' polarisation beyond it. The motion and its forces are only those within the cell. By the forces that set off that motion, the phonons' mean energy is 43 meV, and so the Huang–Rhys factor is 25. That makes the band 0.51 eV wide at half its height in the cold, and 0.62 eV at 300 K. The two states' parabolas cross 1.2 eV up, which is the classical barrier to capture without light. Any error in HSE06's gap passes into these energies.", "At a charge of +1 at least one starting structure didn't settle, or rearranged the whole cell, and is left out. The spin isn't settled, since with no unpaired electrons the charge of −2 lies only about 0.06 eV higher than with two. Much of the conduction-band bottom lies on La, whose 4f levels r²SCAN misplaces, so the defect's levels are less sure than usual.", "These further numbers aren't settled. Another state at a charge of +1 isn't counted, since the whole cell rearranged. If it is counted, then by r²SCAN's own states, at +2, +1, 0, −1 and −2, (+2/+1) lies 2.69 eV below the conduction-band bottom, and (+1/0) lies 1.62 eV below the conduction-band bottom. A rearranged cell's energy may include the 0.57 eV that the perfect supercell gains too.", "The remaining notes are on the crystal's structure and ground state.", "The crystal lies 22 meV per atom above another structure of this formula, a measured one (COD 1532823) in space group Pnma."]}, "run_times": {"this_property": ["Our DFT code, r²SCAN single point (10 atoms, 4×4×4 k-mesh): 7 s on 4 vCPUs (AMD EPYC).", "Our DFT code, HSE06 single point with band energies (10 atoms, 50 k-points, bands at 3 k-points): 33 s on 16 vCPUs (AMD EPYC).", "Our DFT code, r²SCAN single point with band energies (10 atoms, 5×5×5 k-mesh, bands at 4 k-points): 7 s on 4 vCPUs (AMD EPYC).", "Our DFT code, r²SCAN DFPT Γ-point phonons, permittivity and Born charges with their ground state (10 atoms, 4×4×4 k-mesh, further k-points of its own for the field's response): 15 s on 16 vCPUs (AMD EPYC).", "pydefect, finite-size charge corrections, 19 runs: 2 to 4 s each on 4 vCPUs, summing to 47 s.", "Its runs, timed or not, include those on the perfect crystal, and any on an element, but not those behind its hull of competing phases."]}}